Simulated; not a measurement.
{"formula": "ZrFeIr4Zn2", "space_group": "P4/mmm", "property": "plasma frequency and Fermi velocity", "method": {"name": "r²SCAN", "program": "The DFT code and BoltzTraP2 26.3.1", "known_error": "In our tests on 28 metals, its plasma frequencies missed the measured ones by 13% in the median and were mostly too high, most of all in the magnets Fe and FeSn, at 1.7 and 2.6 times the measured."}, "notes": ["BoltzTraP2 interpolated the bands from 168 irreducible k-points. The sums over the Fermi surface are at 300 K, without spin–orbit coupling. The plasma frequency is Drude's, unscreened. All electrons are taken to have one mean free path λ, which isn't calculated. Correlations that make electrons heavier are left out.", "These are the figures of the magnetic order that is given, and can change much with that order.", "The remaining notes are on the crystal's structure and ground state.", "r²SCAN puts the magnetic metals Cr, Fe and Co too low in energy beside many of their compounds, so one that has been made can seem unstable, most of all where that element is among its competing phases.", "r²SCAN can give a metal moments that are too large, or that the real one lacks, and can choose the wrong order."], "structure": {"cell": {"a": 4.324, "c": 6.217}, "sites": [["Zr", "1a", 0, 0, 0], ["Fe", "1d", 0.5, 0.5, 0.5], ["Ir", "4i", 0, 0.5, 0.2659], ["Zn", "1b", 0, 0, 0.5], ["Zn", "1c", 0.5, 0.5, 0]], "relaxed_in": "r²SCAN", "starting_structure": "a calculated one from the Open Quantum Materials Database"}, "values": {"plasma_frequency_eV": 3.57, "rms_fermi_velocity_1e5_m_per_s": 6.02, "resistivity_times_mean_free_path_1e-16_ohm_m2": 23.9, "lowest_plasma_frequency_eV": 3.4, "highest_plasma_frequency_eV": 3.66, "resistivity_times_mean_free_path_along_best_axis_1e-16_ohm_m2": 23.1, "resistivity_times_mean_free_path_along_worst_axis_1e-16_ohm_m2": 25.8, "spin_polarisation_of_current_percent": 52}, "ground_state": {"method": "r²SCAN", "program": "dft", "energy_above_hull_meV_per_atom": 33, "magnetic_order": "ferromagnetic"}, "notes_on_the_results": {"notes": ["The plasma frequency is 3.66 eV in the ab plane and 3.40 along c, with a root mean square of 3.57.", "The resistivity times λ is 23.1 × 10⁻¹⁶ Ω m² in the ab plane and 25.8 along c, with a harmonic mean of 23.9.", "The mean plasma frequency is 3.12 eV for the majority spin and 1.74 eV for the minority spin, which add in squares. In these sums the two spins have 0.15 and 0.05 states per eV and atom, with root-mean-square velocities of 6.00 and 6.11 × 10⁵ m/s. With one relaxation time, the current's spin polarisation is 52%, in favour of the majority spin."]}, "run_times": {"this_property": ["r²SCAN single point with band energies, 3 runs (8 atoms, 720 k-points, spin-polarised): from 12 s (bands at 75 k-points) to 22 s (bands at 320 k-points) on 16 vCPUs (AMD EPYC), summing to 50 s.", "BoltzTraP2, band interpolation and Boltzmann transport, 2 runs (8 atoms): 12 s (12 bands, 75 irreducible k-points) and 13 s (11 bands, 168 irreducible k-points) on 4 vCPUs (AMD EPYC).", "Together these used 15 vCPU-minutes."]}}